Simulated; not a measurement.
{"material": "P4₁2₁2 Ti₅Si₄(100) on I4₁/amd Sn(101)", "family": "joints between two conductors", "design": {"substrate": "Sn", "film": "Ti5Si4", "fit": 1}, "method": "One abrupt interface between two stoichiometric slabs in vacuum, at 0 K, with the film strained to the substrate. Indices are on the axes of each space group's standard setting. Each crystal was relaxed beforehand in r²SCAN+rVV10 in VASP. The learned potential PET-MAD ranked its faces and endings, and with D3 chose the arrangement, and but for magnetic metals and some other magnets set the film's thinning and inner displacements and each slab's far face, which DFT holds as they are. r²SCAN+rVV10 in our DFT code (PAW, 480 eV, dipole correction) relaxed up to 6 Å on each side of the interface, and the same atoms of each slab alone, for up to three pairs of endings. The values are those of the pair with the highest work of separation less the cost of its two cuts, which is the potential's less what the bare slabs gain in DFT.", "check_against_measurements": {"summary": "The works were compared with published values for 30 pairs. The 6 pairs of solid elements, whose values rest on estimated surface energies, were 0.27 J/m² off (root mean square), but the 24 of a metal on a carbide, nitride or boride, mostly measured as liquid drops and then raised by 28% (the median by which the solid metals' calculated surface energies exceed their liquids' measured surface tensions), were 1.3 J/m² too high on average, and their differences hardly beat predicting none (1.15 against 1.26 J/m²). The work functions of 41 faces, nearly all of elements, were 0.31 eV off, and 0.11 eV too low on average. Works between other compounds, and the distance, are unchecked. About a fifth of the library was added after this comparison: most of its magnets, ordered alloys and semimetals, every crystal of over 24 atoms, and those with Pr, Nd or a noble gas.", "properties": {"work of separation": {"bar": "missed, with an error in a change of 1.18 J/m², against a bar of 0.45 and 1.44 for predicting no change", "least_change_taken_as_resolved": "1.45 J/m²"}, "contact potential": {"bar": "missed, with an error in a change of 0.41 eV, against a bar of 0.30 and 0.82 for predicting no change", "least_change_taken_as_resolved": "0.45 eV"}}}, "warnings": ["Only those faces of Ti₅Si₄ that have small cells were tried, so it may have one of lower energy.", "Nothing tests how far the two crystals would react in time, or whether this interface could be grown. Other faces, endings or oxygen contents can give very different values."], "caution": "Some of these results are doubtful; see the notes after them.", "substrate": {"formula": "Sn", "space_group": "I4_1/amd", "lattice_lengths_A": [5.836, 5.836, 3.185], "face": "(101)", "cells_in_the_ending": 1, "outer_planes_before_relaxing": "Sn, Sn at 0.7 Å, Sn at 2.8 Å", "bare_work_function_eV": 4.11}, "film": {"formula": "Ti5Si4", "space_group": "P4_12_12", "lattice_lengths_A": [6.679, 6.679, 12.144], "face": "(100)", "cells_in_the_ending": 1, "outer_planes_before_relaxing": "Ti₂Si, Ti₂Si at 0.4 Å, Ti₃Si at 1.3 Å, Si₂ at 1.7 Å", "on_the_relaxed_bare_face": "each element's outermost atom lies at a depth of 0.0 Å for Si and 0.4 Å for Ti", "note": "The lattice lengths are the unstrained crystal's, and the bare levels the strained film's.", "bare_work_function_eV": 3.89}, "fit": "1 cell of Ti₅Si₄(100) on 4 of Sn(101), with [010] along [10-1], in 77.6 Å² and 112 atoms; the film is strained by −0.4% and −3.9% in the plane and +1.2% along its normal", "values": {"work_of_separation_J_per_m2": 2.36, "shortest_distance_across_A": 2.76, "contact_potential_eV": -0.22}, "standard_errors": {}, "definitions": {"work_of_separation_J_per_m2": "The energy to part the interface into two relaxed slabs, with the film still strained.", "shortest_distance_across_A": "The shortest distance between an atom of the substrate and one of the film.", "contact_potential_eV": "The film's work function less the substrate's, on the bare faces that join."}, "search": ["the learned potential PET-MAD, with D3's dispersion, relaxed 48 placings of 3 pairs of endings, and has a work of separation of 2.49 J/m² for this one", "Sn ends, before relaxing and in one cell of its face, in Sn, Sn at 0.7 Å, Sn at 2.8 Å", "Ti₅Si₄ ends, before relaxing and in one cell of its face, in Ti₂Si, Ti₂Si at 0.4 Å, Ti₃Si at 1.3 Å, Si₂ at 1.7 Å", "Ti₅Si₄ is chiral, and the search may have laid it in either hand"], "other_endings": ["in the same DFT with Ti₅Si₄ ending in Si, Ti₂ at 0.3 Å, Ti₃Si at 1.3 Å, Si₂ at 1.7 Å (the cut goes through a plane of Ti₄Si, and leaves it partly filled, with Ti₂), which ranks 0.15 J/m² behind: contact potential +0.15 eV and work of separation 2.05 J/m², with a bare work function of 4.25 eV for Ti₅Si₄ and Si–Sn nearest across (its joined cell's furthest atom, of Sn, moved 2.05 Å; less sure, for a rearranged joined cell)", "in the same DFT with Ti₅Si₄ ending in Ti₃Si, Si₂ at 0.4 Å, TiSi₂ at 1.1 Å, Ti₂Si at 1.4 Å, which ranks 0.31 J/m² behind: contact potential −0.30 eV and work of separation 2.05 J/m², with a bare work function of 3.81 eV for Ti₅Si₄ and Si–Sn nearest across (its joined cell's furthest atom, of Sn, moved 1.23 Å; less sure, for a rearranged joined cell)"], "bonding": "shortest distance across 2.76 Å (Ti–Sn, the film's atom first); contacts within 1.17 times their covalent radii and 0.7 Å of both atoms' shortest: Ti–Sn 28.3 per nm² at 2.76–3.35 Å, Si–Sn 5.2 per nm² at 2.77–2.84 Å", "structure": {"cell_A": [[4.997, 4.386, 0.0], [-7.701, 8.773, 0.0], [0.0, 0.0, 40.32]], "symbols": "Sn Sn Sn Sn Sn Sn Sn Sn Sn Sn Sn Sn Sn Sn Sn Sn Sn Sn Sn Sn Sn Sn Sn Sn Sn Sn Sn Sn Sn Sn Sn Sn Sn Sn Sn Sn Sn Sn Sn Sn Si Ti Ti Ti Si Si Si Si Ti Ti Ti Si Si Ti Ti Ti Ti Si Si Ti Ti Ti Si Si Si Si Ti Ti Ti Si Si Ti Ti Ti Ti Si Si Ti Ti Ti Si Si Si Si Ti Ti Ti Si Si Ti Ti Ti Ti Si Si Ti Ti Ti Si Si Si Si Ti Ti Ti Si Si Ti Ti Ti Ti Si", "substrate_atoms": 40, "positions_from_the_learned_potential_A": [[0.68, 8.36, 7.23], [-2.13, 5.89, 7.83], [-0.43, 7.38, 9.9], [-3.21, 4.95, 10.56], [-1.56, 6.4, 12.69], [0.66, 8.34, 13.39], [-3.06, 5.06, 15.83], [-0.85, 7.07, 16.16], [-3.45, 3.97, 18.84], [-1.58, 6.76, 19.08], [-3.74, 8.36, 7.23], [-1.56, 10.27, 7.83], [-4.86, 7.38, 9.9], [-2.64, 9.33, 10.56], [-0.98, 10.79, 12.69], [-3.77, 8.34, 13.39], [-2.17, 9.75, 15.49], [-4.93, 7.34, 15.94], [-4.2, 8.34, 18.59], [-1.01, 9.81, 18.33], [-3.17, 12.75, 7.23], [-5.98, 10.27, 7.83], [-4.28, 11.77, 9.9], [-7.06, 9.33, 10.56], [2.29, 2.01, 12.69], [4.51, 3.95, 13.39], [0.87, 0.78, 16.09], [-4.52, 11.5, 16.14], [0.34, 0.94, 19.14], [-4.09, 11.19, 19.17], [0.11, 3.97, 7.23], [2.29, 5.89, 7.83], [-1.01, 3.0, 9.9], [1.21, 4.95, 10.56], [2.87, 6.4, 12.69], [0.08, 3.95, 13.39], [1.67, 5.45, 15.58], [-1.05, 2.94, 15.9], [2.16, 5.12, 18.43], [-0.57, 3.82, 18.62], [-4.79, 10.55, 33.09], [-1.39, 5.13, 33.09], [0.07, 7.93, 32.66], [0.6, 0.78, 32.88], [3.16, 4.07, 32.81], [-2.55, 7.27, 32.58], [-5.37, 6.14, 32.11], [-0.09, 3.15, 32.18], [1.14, 5.36, 31.93], [-4.6, 8.61, 31.53], [-2.74, 11.4, 31.78], [-2.54, 3.36, 31.74], [-0.97, 6.33, 30.96], [3.69, 5.64, 30.86], [1.93, 2.6, 30.64], [-3.44, 5.62, 30.54], [-1.61, 8.75, 30.68], [-6.82, 8.96, 30.41], [-3.47, 10.25, 29.75], [1.08, 7.1, 29.75], [-0.69, 4.13, 29.69], [-5.96, 6.8, 29.52], [-3.59, 7.9, 29.3], [1.95, 4.75, 29.33], [0.1, 1.73, 28.77], [-0.17, 8.97, 28.65], [-1.54, 6.78, 28.46], [-3.49, 12.36, 28.37], [-5.36, 9.36, 28.34], [-2.81, 4.41, 28.27], [0.55, 5.73, 27.65], [-4.07, 6.46, 27.37], [-2.35, 9.45, 27.37], [3.05, 6.44, 27.32], [1.25, 3.35, 27.32], [-6.33, 7.47, 27.04], [-4.6, 10.63, 26.39], [-1.45, 4.99, 26.35], [0.34, 7.93, 26.3], [0.6, 0.9, 26.18], [3.24, 4.21, 26.01], [-2.3, 7.36, 25.94], [-0.52, 10.34, 25.36], [-0.21, 3.09, 25.34], [1.16, 5.29, 25.15], [-4.59, 8.48, 25.03], [-2.74, 11.51, 24.93], [-2.55, 3.26, 24.93], [-0.92, 6.38, 24.3], [3.71, 5.62, 24.02], [1.99, 2.63, 24.05], [-3.44, 5.64, 23.94], [-1.68, 8.73, 23.93], [-6.7, 9.02, 23.63], [-3.55, 10.21, 22.99], [1.09, 7.07, 23.0], [-0.7, 4.16, 23.01], [-1.01, 11.16, 22.77], [-3.68, 7.84, 22.58], [1.93, 4.71, 22.59], [0.19, 1.86, 22.11], [-0.13, 8.93, 21.95], [-1.56, 6.74, 21.85], [4.21, 3.7, 21.81], [-5.35, 9.41, 21.34], [-2.74, 4.45, 21.53], [0.46, 5.65, 20.95], [-4.15, 6.41, 20.55], [-2.37, 9.31, 20.82], [3.02, 6.39, 20.8], [1.36, 3.34, 20.56], [-1.53, 11.74, 20.31]], "relaxed_positions_A": [[0.68, 8.36, 7.23], [-2.13, 5.89, 7.83], [-0.43, 7.38, 9.9], [-3.21, 4.95, 10.56], [-1.56, 6.4, 12.69], [0.66, 8.34, 13.39], [-2.98, 5.14, 15.73], [-0.75, 7.08, 16.16], [-3.35, 4.05, 18.81], [-1.53, 6.78, 19.09], [-3.74, 8.36, 7.23], [-1.56, 10.27, 7.83], [-4.86, 7.38, 9.9], [-2.64, 9.33, 10.56], [-0.98, 10.79, 12.69], [-3.77, 8.34, 13.39], [-2.15, 9.71, 15.47], [-4.94, 7.35, 15.96], [-4.15, 8.36, 18.57], [-0.98, 9.84, 18.32], [-3.17, 12.75, 7.23], [-5.98, 10.27, 7.83], [-4.28, 11.77, 9.9], [-7.06, 9.33, 10.56], [2.29, 2.01, 12.69], [4.51, 3.95, 13.39], [0.91, 0.82, 16.05], [-4.46, 11.5, 16.14], [0.39, 0.96, 19.13], [-4.06, 11.21, 19.17], [0.11, 3.97, 7.23], [2.29, 5.89, 7.83], [-1.01, 3.0, 9.9], [1.21, 4.95, 10.56], [2.87, 6.4, 12.69], [0.08, 3.95, 13.39], [1.73, 5.39, 15.57], [-1.06, 2.96, 15.91], [2.23, 5.2, 18.45], [-0.47, 3.83, 18.59], [-4.78, 10.56, 33.13], [-1.39, 5.14, 33.13], [0.07, 7.94, 32.7], [0.61, 0.79, 32.93], [3.17, 4.08, 32.85], [-2.55, 7.28, 32.62], [-5.36, 6.15, 32.15], [-0.09, 3.16, 32.23], [1.14, 5.37, 31.97], [-4.59, 8.62, 31.57], [-2.73, 11.41, 31.82], [-2.54, 3.37, 31.78], [-0.97, 6.34, 31.0], [3.69, 5.65, 30.9], [1.94, 2.61, 30.69], [-3.44, 5.63, 30.58], [-1.61, 8.76, 30.72], [-6.82, 8.97, 30.45], [-3.47, 10.25, 29.79], [1.08, 7.11, 29.79], [-0.68, 4.14, 29.73], [-5.95, 6.81, 29.56], [-3.59, 7.91, 29.35], [1.96, 4.76, 29.37], [0.1, 1.74, 28.81], [-0.16, 8.98, 28.7], [-1.54, 6.79, 28.5], [-3.49, 12.37, 28.42], [-5.36, 9.37, 28.38], [-2.81, 4.42, 28.32], [0.55, 5.74, 27.69], [-4.07, 6.46, 27.42], [-2.35, 9.46, 27.41], [3.05, 6.45, 27.36], [1.26, 3.36, 27.36], [-6.32, 7.48, 27.08], [-4.59, 10.64, 26.43], [-1.45, 5.0, 26.39], [0.34, 7.94, 26.34], [0.6, 0.91, 26.22], [3.24, 4.22, 26.05], [-2.3, 7.37, 25.98], [-0.51, 10.34, 25.4], [-0.2, 3.11, 25.37], [1.17, 5.31, 25.18], [-4.58, 8.49, 25.03], [-2.74, 11.53, 24.96], [-2.55, 3.28, 24.96], [-0.92, 6.37, 24.34], [3.72, 5.63, 24.05], [2.0, 2.64, 24.07], [-3.43, 5.66, 23.97], [-1.69, 8.72, 23.95], [-6.7, 9.03, 23.66], [-3.55, 10.22, 23.01], [1.09, 7.07, 23.01], [-0.7, 4.16, 23.02], [-1.02, 11.17, 22.79], [-3.69, 7.85, 22.6], [1.92, 4.71, 22.63], [0.2, 1.87, 22.13], [-0.12, 8.94, 21.95], [-1.55, 6.76, 21.88], [4.22, 3.73, 21.83], [-5.35, 9.42, 21.35], [-2.76, 4.47, 21.54], [0.46, 5.64, 20.97], [-4.13, 6.43, 20.55], [-2.36, 9.29, 20.82], [3.01, 6.38, 20.85], [1.39, 3.35, 20.57], [-1.52, 11.74, 20.32]], "largest_force_eV_per_A": 0.05}, "notes_on_the_results": {"warnings": ["The joined cell has rearranged, moving an atom of Sn in Sn by 2.6 Å, and another search could end elsewhere."]}, "run_times": ["structure search with the learned potential PET-MAD and D3 (112 atoms): 193 s on 16 vCPUs (Intel Xeon).", "r²SCAN+rVV10 relaxation of a slab in our DFT code, 7 runs (40 to 112 atoms): 113 to 343 s each on 16 vCPUs (AMD EPYC, Intel Xeon).", "r²SCAN+rVV10 single point of a slab in our DFT code, 3 runs (112 atoms): 170 to 305 s each on 60 vCPUs (Intel Xeon).", "r²SCAN+rVV10 single point of a slab in our DFT code, 4 runs (40 to 72 atoms): 105 to 184 s each on 16 vCPUs (Intel Xeon)."]}